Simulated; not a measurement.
{"reaction": "YPhCl2 → YCl2 + Ph", "what": "Loss of Ph from dichloro(phenyl)yttrium as a radical, in the gas", "ligands": {"Ph": "phenyl"}, "about": "Each species is calculated as one uncharged molecule in vacuum, in its lowest form found, whatever its form in a real solid, liquid or vapour. Molecules are chosen to fill series, and some have never been made.", "series": ["Loss of Ph from MPhCl2 as a radical, in the gas", "Loss of X from YCl2X as a radical, in the gas", "Loss of Ph from YPhZ2 as a radical, in the gas"], "method": {"program": "The DFT code, in Gaussian basis sets, with all electrons and scalar relativity (X2C).", "structures": "Shapes, conformers and spins were searched with the learned potential OrbMol-v2. The lowest few of each spin were then relaxed in PBE0-D3(BJ), which also gave the harmonic vibrations. That used x2c-TZVPPall on C and H, and the energies' basis on other atoms.", "energies": "Single points on those structures, each with a search for lower electronic states, in x2c-TZVPPall (quadruple zeta from K on) with added diffuse functions, and with no counterpoise correction. Open shells are unrestricted, and so is a singlet where that lowers it. Each species has the spin that is lowest in ωB97M-V, which is the main method. ωB97M(2) is a double hybrid. Its second-order term can fail badly for a partly filled d shell, above all in the first row.", "CCSD(T)": "On restricted Hartree–Fock orbitals, in x2c-TZVPPall, plus MP2's change on going to x2c-QZVPPall with added diffuse functions. Hf to Hg instead have cc-pwCVTZ-PP and cc-pwCVQZ-PP, with core potentials. The valence is correlated, with any shells just under it, and the rest is frozen. It isn't extrapolated to a complete basis.", "thermal_terms": "An ideal gas at 1 bar, of rigid rotors with PBE0-D3(BJ)'s unscaled harmonic vibrations. The entropy of modes under about 100 cm⁻¹ is damped by Grimme's formula. Only one conformer counts, so entropies and free energies of floppy molecules are rough. All the methods share these terms, and the spin–orbit shift.", "charges_and_bond_orders": "Intrinsic charges and spin populations come from the DFT code's own form of intrinsic atomic orbitals, and bond orders are Wiberg–Mayer indices in similar orbitals.", "spin_orbit_coupling": "Its shift is that of self-consistent two-component PBE0, in a triple-zeta basis with spin–orbit core potentials on heavy atoms. A light degenerate radical has its first-order lowering instead, and a free F, Cl or Br atom has its hydride's shift plus that lowering (an atom's from the DFT code's built-in PBE atom)."}, "check_against_measurements": "This reaction counts as unchecked, as the check had too few cases like it. On 30 measured transition metals' bond enthalpies (nearly all to F, Cl or methyl, and none of them to Zr or Hf), ωB97M-V is off by a mean of 18 kJ/mol (4.8%), and passes the marks that were set beforehand.", "check_of_the_search": "Of 139 random reactions that were searched again, with 2.5 times the effort and other random starts, 0 of 263 species and 2 of 32 saddles came out over 4 kJ/mol lower. The largest fall in a barrier was 41 kJ/mol (13%). The reaction enthalpies moved by a mean of 0.1 kJ/mol (0.04%). That leaves out 1 whose repeat hadn't ended.", "products_less_reactants": {"enthalpy_at_298_K_kJ_per_mol": {"ωB97M-V": 341.1, "PBE0-D3(BJ)": 322.7, "r²SCAN-D4": 314.5, "ωB97M(2)": 333.7, "CCSD(T)": 339.0}, "agreement": "The 5 values agree on its sign. They span 27 kJ/mol, or 8% of ωB97M-V's.", "its_parts_kJ_per_mol": {"ωB97M-V electronic energy": 346.4, "spin–orbit shift": 0.0, "PBE0-D3(BJ) zero-point energy": -3.8, "heating to 298 K": -1.5}, "PBE0-D3(BJ)_entropy_at_298_K_J_per_mol_K": 163, "ωB97M-V_Gibbs_energy_at_1_bar_kJ_per_mol": {"298 K": 292, "500 K": 257, "700 K": 221}, "D3(BJ)_dispersion's_part_of_PBE0's_value_kJ_per_mol": 8.8}, "the_broken_bond_in_PBE0-D3(BJ)": {"ligand": "Ph", "distances_Å": {"Y–C": 2.265}, "bond_order": 0.74, "relaxed_force_constant_N_per_m": 191, "ligand's_intrinsic_charge_e": -0.35, "ligand's_Bader_charge_e": -0.61, "electronic_energy_to_part_the_unrelaxed_fragments_kJ_per_mol": 351, "their_relaxation_afterwards_kJ_per_mol": {"the rest": -2, "the ligand": -23}}, "ceilings_on_the_rate": {"method": "A rough ceiling, as no path was searched: the equilibrium constant, times the rate at which the two products would rejoin if every collision of hard spheres 5 Å across did so, and at most kT/h. A barrier to rejoining, a change of spin or the need to line up makes the real rate lower, perhaps by powers of ten. It's the forward rate alone, in the high-pressure limit, so a small molecule at a reactor's pressure can be far slower, and a surface far faster. The rates aren't checked against measurements, and an error of 10 kJ/mol changes one 8-fold at 300 °C. The methods share their entropies, whose error can be tenfold too, and isn't in the spread.", "200 °C": {"log10_of_the_rate_per_s": {"ωB97M-V": -19.1, "PBE0-D3(BJ)": -17.1, "r²SCAN-D4": -16.2, "ωB97M(2)": -18.3, "CCSD(T)": -18.9}, "spread_across_methods_in_powers_of_ten": 2.9, "in_ωB97M-V": {"set_by": "the products' parting", "ΔH_kJ_per_mol": 339, "log10_of_the_prefactor_of_exp(−ΔH/RT)_per_s": 18.2}}, "300 °C": {"log10_of_the_rate_per_s": {"ωB97M-V": -12.5, "PBE0-D3(BJ)": -10.9, "r²SCAN-D4": -10.1, "ωB97M(2)": -11.9, "CCSD(T)": -12.4}, "spread_across_methods_in_powers_of_ten": 2.4, "in_ωB97M-V": {"set_by": "the products' parting", "ΔH_kJ_per_mol": 337, "log10_of_the_prefactor_of_exp(−ΔH/RT)_per_s": 18.2}}, "400 °C": {"log10_of_the_rate_per_s": {"ωB97M-V": -7.9, "PBE0-D3(BJ)": -6.5, "r²SCAN-D4": -5.9, "ωB97M(2)": -7.3, "CCSD(T)": -7.7}, "spread_across_methods_in_powers_of_ten": 2.1, "in_ωB97M-V": {"set_by": "the products' parting", "ΔH_kJ_per_mol": 336, "log10_of_the_prefactor_of_exp(−ΔH/RT)_per_s": 18.1}}}, "species": [{"species": "YPhCl2", "name": "dichloro(phenyl)yttrium", "formula": "C6H5Cl2Y", "spin": "singlet", "starts_relaxed": {"by the learned potential": 24, "by DFT, until clearly higher": 1}, "in_PBE0-D3(BJ)": {"bonds_to_the_centre": [{"ligand": "Ph", "count": 1, "distances_Å": {"Y–C": 2.265}, "bond_order": 0.74, "relaxed_force_constant_N_per_m": 191, "ligand's_intrinsic_charge_e": -0.35}, {"ligand": "Cl", "count": 2, "distances_Å": {"Y–Cl": 2.452}, "bond_order": 0.91, "relaxed_force_constant_N_per_m": 178, "ligand's_intrinsic_charge_e": -0.46}], "angles_degrees": {"C–Y–Cl": [117], "Cl–Y–Cl": [123]}, "centre's_charge_e": {"intrinsic": 1.27, "Bader": 2.1}, "dipole_moment_D": 3.83, "highest_filled_level_eV": -7.51, "orbital_gap_eV": 5.3, "zero_point_energy_kJ_per_mol": 239.1, "entropy_at_298_K_J_per_mol_K": 434, "strongest_harmonic_infrared_bands_[cm⁻¹,km/mol]": [[340, 107], [372, 121], [700, 64], [1040, 29], [2867, 93]], "atoms_Å": "Y 0.000 0.000 0.000; C -2.610 0.055 0.437; C -3.974 0.140 0.702; C -4.786 -0.890 0.267; C -4.233 -1.971 -0.415; C -2.873 -2.028 -0.662; C -2.013 -1.008 -0.241; H -2.019 0.919 0.814; H -4.389 0.988 1.232; H -5.852 -0.854 0.456; H -4.878 -2.774 -0.752; H -2.473 -2.884 -1.195; Cl 1.433 -0.776 1.832; Cl 0.822 1.325 -1.893"}}, {"species": "YCl2", "name": "yttrium dichloride", "formula": "Cl2Y", "spin": "doublet", "⟨S²⟩_in_ωB97M-V": 0.75, "starts_relaxed": {"by the learned potential": 8, "by DFT, until clearly higher": 3}, "in_PBE0-D3(BJ)": {"bonds_to_the_centre": [{"ligand": "Cl", "count": 2, "distances_Å": {"Y–Cl": 2.416}, "bond_order": 1.0, "relaxed_force_constant_N_per_m": 193, "ligand's_intrinsic_charge_e": -0.42}], "angles_degrees": {"Cl–Y–Cl": [125]}, "centre's_charge_e": {"intrinsic": 0.84, "Bader": 1.48}, "centre's_intrinsic_spin_population": 1.0, "dipole_moment_D": 3.05, "highest_filled_level_eV": -5.04, "orbital_gap_eV": 2.55, "zero_point_energy_kJ_per_mol": 4.7, "entropy_at_298_K_J_per_mol_K": 309, "strongest_harmonic_infrared_bands_[cm⁻¹,km/mol]": [[350, 23], [376, 106]], "atoms_Å": "Y 0.000 0.000 0.000; Cl 2.415 -0.073 0.029; Cl -1.364 0.538 -1.920"}}, {"species": "Ph", "name": "phenyl radical", "formula": "C6H5", "smiles": "[c]1ccccc1", "spin": "doublet", "⟨S²⟩_in_ωB97M-V": 0.759}], "run_times": ["search over shapes, conformers and spins, with the learned potential OrbMol-v2, 3 runs (3 to 14 atoms): 12 to 44 s each on 4 vCPUs (AMD EPYC).", "PBE0-D3(BJ) relaxations and vibrations, in the DFT code (14 atoms): 128 s on 8 vCPUs (AMD EPYC).", "single points in four functionals, with PBE0's charges and bond orders, in the DFT code (14 atoms): 105 s on 8 vCPUs (AMD EPYC).", "PBE0-D3(BJ) relaxations and vibrations, in the DFT code, 2 runs (3 to 11 atoms): 28 to 136 s each on 4 vCPUs (AMD EPYC).", "single points in four functionals, with PBE0's charges and bond orders, in the DFT code, 2 runs (3 to 11 atoms): 41 to 52 s each on 4 vCPUs (AMD EPYC).", "PBE0 single points without and with spin–orbit coupling, in the DFT code (14 atoms): 13 s on 8 vCPUs (AMD EPYC).", "CCSD(T) in a triple-zeta basis, and MP2 in a quadruple-zeta one, in the DFT code, 2 runs (11 to 14 atoms): 76 to 417 s each on 16 vCPUs (AMD EPYC).", "PBE0 single points without and with spin–orbit coupling, in the DFT code, 2 runs (3 to 11 atoms): 17 to 21 s each on 4 vCPUs (AMD EPYC).", "CCSD(T) in a triple-zeta basis, and MP2 in a quadruple-zeta one, in the DFT code (3 atoms): 43 s on 8 vCPUs (AMD EPYC).", "PBE0-D3(BJ) single points of the two unrelaxed fragments, in the DFT code (3 atoms): 8 s on 4 vCPUs (AMD EPYC)."]}